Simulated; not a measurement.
{"formula": "ScHf2NiCu2Al3", "space_group": "Amm2", "property": "Bader charges", "method": {"name": "r²SCAN, with Bader's analysis of the density", "program": "our DFT code", "known_error": "In our tests on over 100 crystals, our DFT code's and VASP's mean charges of an element differed by 0.01 e in the median, and by about 0.3 e at most, in perchlorates, where our DFT code's match a calculation with all the electrons."}, "notes": ["Sites are numbered by element in the order of the structure's list, and are given only where an element's atoms differ by 0.05 e or more.", "A Bader charge is not an oxidation state: in a salt it's usually smaller, and in an alloy it also counts how the atoms share the space.", "Our own script averages the atoms' charges, and gives any maximum of the density on a bond between two like atoms of a non-metal or metalloid to those atoms.", "Electrons between the atoms, as in an electride, count as an atom's unless the density has a maximum there.", "The values leave out spin–orbit coupling."], "structure": {"cell": {"a": 3.968, "b": 11.183, "c": 6.477}, "sites": [["Sc", "2a", 0, 0, 0], ["Hf", "4d", 0, 0.2056, 0.3815], ["Ni", "2a", 0, 0, 0.5849], ["Cu", "4e", 0.5, 0.1676, 0.0888], ["Al", "2b", 0.5, 0, 0.3463], ["Al", "4e", 0.5, 0.1216, 0.7083]], "relaxed_in": "r²SCAN", "starting_structure": "a calculated one from the Open Quantum Materials Database"}, "values": {"mean_charges_e": {"Sc": 1.56, "Hf": 1.45, "Ni": -3.07, "Cu": -2.25, "Al": 1.04}, "charges_of_unlike_sites_e": {"Al1": 1.08, "Al2": 1.02}, "mean_basin_volumes_Å3": {"Sc": 11.1, "Hf": 15.1, "Ni": 24.8, "Cu": 22.7, "Al": 10.7}}, "ground_state": {"method": "r²SCAN", "program": "our DFT code", "energy_above_hull_meV_per_atom": 9, "magnetic_order": "none"}, "run_times": {"this_property": ["Our DFT code, r²SCAN single point with Bader charges (9 atoms, 648 k-points): 63 s on 4 vCPUs (AMD EPYC)."]}}